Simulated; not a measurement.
{"material": "amorphous SiO₂/largely crystalline HfO₂ with an oxide layer of 50% Mo and 50% Ti", "family": "dipole layers between amorphous silica and largely crystalline hafnia", "design": {"dopant": "Mo", "codopant": "Ti", "share": 50}, "added_cations_1e14_per_cm2": {"Mo": 3.63, "Ti": 3.63}, "method": "Learned potentials made this structure. NEP89 quenched the two films, and PET-MAD relaxed them, and then, with every mass set to 25 u, melted the middle of the stack at 5000 K, held it at 3200 K for 4.5 ps, cooled it to 1400 K in 9 ps and then to 100 K, and relaxed it. r²SCAN at 500 eV (PAW, Γ point, dipole correction) then relaxed it for up to 12 steps, towards 0.12 eV/Å. Atoms tagged 0 stayed where the potentials put them, and those tagged 2 moved as one body. The undoped stacks' and crystalline oxides' values were calculated beforehand in the DFT code, with the same PAW files. A threshold shift is the vacuum step of a blank, which is the same stack with a layer of HfO₂, less this stack's.", "check_against_measurements": "This method missed its check: for six elements, differences between mean shifts were 0.32 V off, where 0.25 was allowed and predicting no change gives 0.44. That supports a large change's direction, and not its size. The other quantities are unchecked. No measured shift was compared for Mo. Measured with Ti alone, in other stacks: about +0.25 V for 1 nm of its oxide (Maeng et al., Applied Physics Letters 96, 082905, 2010).", "limits": "There is no silicon channel, gate metal or fixed charge, and the layer was put at the interface by hand. The potentials have no explicit long-range electrostatics. PET-MAD's energies favour large dipoles more than r²SCAN's do, so it probably exaggerates differences between layers. The slab's free faces can set its gap. The melt's height is fixed by an assumed volume for each oxide, which the added thickness mostly repeats.", "note": "This is one small glass. Its step scatters from glass to glass by 0.6 to 1.2 V, depending on the layer, so only the mean of many is a prediction. A state's shares are as the DFT code divides it among the atoms, and another division would give other shares.", "zero_of_the_shifts": "The blank only adds HfO₂ to HfO₂, which should shift nothing, yet its vacuum step lies 0.26 ± 0.05 V from that of the stack with no layer, for an unknown cause. So the zero of these shifts is unsure by about that much, and those from the blank were mostly more negative than the measured ones.", "threshold_shift_of_all_cells_V": {"mean": -0.268, "standard_error": 0.067, "cells": 127, "mean_from_the_stack_with_no_layer": -0.002}, "r2SCAN": {"vacuum_step_hafnia_less_silica_eV": -1.361, "slab_gap_eV": 2.852, "highest_filled_state_shares": {"O": 0.94, "Si": 0.0, "Hf": 0.05, "Ti": 0.0, "Mo": 0.0}, "lowest_empty_state_shares": {"O": 0.34, "Si": 0.0, "Hf": 0.02, "Ti": 0.13, "Mo": 0.51}, "threshold_shift_V": 0.27, "largest_force_left_eV_per_angstrom": 0.485, "dopants": {"Mo": {"effective_coordination_number": 3.79, "oxygen_bond_angstrom": 1.767, "share_of_its_oxygens_on_Si": 0.06, "share_of_its_oxygens_on_Hf": 0.47}, "Ti": {"effective_coordination_number": 4.25, "oxygen_bond_angstrom": 1.858, "share_of_its_oxygens_on_Si": 0.35, "share_of_its_oxygens_on_Hf": 0.35}}, "Si_O_Si_bridges": 44, "oxygens_on_one_Si": 8, "O_O_bonds": 0}, "structure_from_the_learned_potentials": {"cell_angstrom": [10.5, 10.5, 30.0], "elements": "O O O Si O O Si Si O O O O O O Si O O Si Si O O O Si O O Si Si Si Si O O O Si Si O O O O O O O O O Si O Si O O O O O O Si Si Si O Si O Si O Si O O Si O Si Si O O O O O O O Hf Hf O O O Hf O O O Hf O Hf Hf O O O O Hf O Hf O O Hf O Hf O Hf O O Hf O Hf O O O O O O Hf O O O O Hf Hf Hf O O O O O Hf O Hf O O O Hf Hf Hf O O Hf O Hf O O O O O Ti O O O O O O O O O O O O Mo O Ti Mo Ti O O O Mo O Ti O O Mo O", "tags": "0101010001001100011110011111000000101000011100110011001110000000111100112121111221111222211111112111122221221222211122112221111212112112212211211111111111111111111111111111", "positions_angstrom": [[1.491, 1.993, 8.794], [2.266, 4.106, 10.258], [9.067, 2.102, 5.288], [4.757, 9.322, 11.658], [9.126, 8.83, 7.446], [6.878, 0.765, 16.657], [10.117, 4.784, 8.17], [3.852, 3.66, 6.457], [1.049, 8.034, 7.512], [4.828, 8.776, 10.135], [8.272, 7.332, 5.445], [5.706, 0.946, 8.015], [7.402, 2.154, 9.702], [0.337, 10.112, 9.049], [5.2, 6.271, 7.072], [8.322, 10.027, 5.25], [3.523, 3.583, 8.017], [0.732, 0.966, 9.816], [10.254, 0.471, 15.339], [0.362, 4.253, 12.244], [8.888, 8.905, 11.698], [2.605, 4.09, 5.545], [10.39, 8.672, 8.448], [1.769, 0.661, 11.053], [9.228, 6.256, 11.701], [8.448, 2.106, 10.947], [7.639, 9.893, 11.386], [9.614, 4.726, 11.321], [1.323, 4.971, 5.919], [8.034, 4.657, 5.642], [4.728, 7.453, 6.066], [4.507, 6.543, 8.519], [7.152, 0.854, 8.766], [3.943, 8.838, 6.362], [2.613, 7.484, 10.111], [4.949, 4.838, 6.367], [10.031, 4.709, 9.755], [9.481, 3.463, 7.466], [6.614, 1.457, 5.569], [8.233, 0.871, 7.547], [0.058, 4.29, 5.18], [7.383, 10.075, 9.766], [9.919, 1.964, 14.823], [3.867, 7.893, 9.171], [1.112, 4.947, 7.547], [1.286, 8.006, 5.9], [9.927, 1.7, 10.416], [3.78, 2.02, 10.086], [4.82, 10.1, 5.935], [6.773, 6.34, 7.333], [8.47, 3.6, 11.582], [10.071, 7.709, 9.694], [9.26, 3.594, 5.848], [5.319, 1.043, 6.425], [2.752, 2.939, 9.229], [4.266, 0.336, 11.979], [3.18, 1.4, 11.462], [9.29, 6.03, 7.53], [9.034, 8.709, 5.821], [0.013, 8.662, 5.172], [8.076, 6.075, 6.449], [2.578, 8.879, 5.511], [1.52, 6.485, 5.422], [8.101, 0.973, 5.924], [6.316, 9.283, 12.109], [2.434, 7.435, 11.736], [9.892, 7.696, 11.302], [0.867, 7.841, 12.006], [3.565, 8.89, 7.94], [4.25, 2.17, 6.029], [2.917, 2.627, 12.503], [7.967, 0.901, 11.942], [6.908, 5.395, 24.122], [9.983, 3.613, 20.216], [4.196, 5.632, 24.222], [4.483, 9.402, 20.648], [7.522, 8.811, 17.419], [2.924, 3.125, 17.921], [1.979, 2.37, 15.477], [4.313, 1.729, 24.261], [8.22, 0.28, 24.264], [6.156, 0.108, 20.749], [7.385, 4.258, 20.958], [9.365, 8.758, 20.385], [1.278, 4.962, 14.798], [6.978, 7.322, 23.436], [1.414, 3.588, 22.653], [5.275, 7.345, 24.655], [10.494, 3.512, 24.241], [7.934, 2.209, 19.185], [2.543, 6.652, 21.22], [1.115, 3.929, 18.945], [5.013, 7.468, 20.177], [1.122, 10.318, 18.512], [8.359, 1.354, 21.904], [8.687, 10.396, 19.396], [9.571, 9.102, 24.057], [2.812, 8.861, 19.159], [4.138, 5.593, 20.387], [8.292, 4.887, 18.521], [9.65, 1.601, 20.304], [8.037, 8.08, 24.828], [8.323, 6.205, 22.291], [9.186, 5.132, 23.816], [5.704, 1.978, 22.828], [3.567, 2.193, 19.726], [2.727, 2.138, 23.18], [4.907, 5.419, 22.407], [0.392, 10.276, 20.689], [2.342, 5.044, 23.659], [2.991, 0.021, 24.421], [8.496, 9.035, 22.347], [6.398, 3.9, 22.674], [3.831, 0.036, 15.775], [3.22, 9.194, 22.188], [2.278, 3.54, 20.738], [10.27, 6.792, 24.302], [4.186, 8.958, 23.891], [6.213, 7.397, 18.459], [6.862, 0.513, 18.806], [4.644, 3.679, 24.736], [5.504, 0.039, 24.382], [8.031, 3.319, 23.72], [3.091, 0.672, 18.088], [0.06, 7.247, 21.017], [9.141, 5.523, 20.487], [4.898, 3.616, 20.542], [9.398, 1.824, 23.598], [6.194, 9.14, 14.913], [0.219, 0.374, 24.209], [7.997, 7.329, 19.718], [6.502, 3.648, 19.176], [6.84, 0.139, 22.756], [1.508, 7.107, 19.428], [10.152, 7.287, 15.374], [2.89, 7.372, 24.117], [1.7, 0.242, 22.688], [0.152, 8.538, 18.756], [1.306, 6.849, 22.91], [5.811, 8.793, 22.488], [0.364, 1.87, 22.117], [0.031, 5.09, 22.229], [0.848, 8.818, 23.024], [3.275, 0.663, 20.863], [2.147, 4.251, 12.032], [0.005, 0.376, 16.922], [9.049, 4.597, 15.394], [3.572, 8.446, 12.381], [5.629, 5.484, 18.837], [0.89, 1.771, 19.14], [1.984, 9.181, 16.711], [2.698, 5.441, 19.031], [4.694, 2.628, 15.792], [1.005, 10.385, 14.455], [2.748, 5.949, 12.3], [7.068, 6.431, 16.598], [2.404, 7.709, 14.559], [1.223, 6.657, 15.491], [8.945, 10.037, 14.934], [2.452, 9.516, 15.021], [7.406, 9.752, 15.904], [0.191, 3.506, 15.434], [1.658, 6.645, 17.162], [6.732, 3.671, 16.884], [4.6, 7.735, 17.142], [7.923, 4.918, 16.758], [0.222, 3.6, 17.147], [3.809, 9.243, 17.519], [5.351, 9.552, 18.642], [0.127, 5.695, 19.057], [3.338, 1.951, 16.496], [5.378, 1.964, 18.729]]}, "structure_after_r2SCAN": {"cell_angstrom": [10.5, 10.5, 30.0], "elements": "O O O Si O O Si Si O O O O O O Si O O Si Si O O O Si O O Si Si Si Si O O O Si Si O O O O O O O O O Si O Si O O O O O O Si Si Si O Si O Si O Si O O Si O Si Si O O O O O O O Hf Hf O O O Hf O O O Hf O Hf Hf O O O O Hf O Hf O O Hf O Hf O Hf O O Hf O Hf O O O O O O Hf O O O O Hf Hf Hf O O O O O Hf O Hf O O O Hf Hf Hf O O Hf O Hf O O O O O Ti O O O O O O O O O O O O Mo O Ti Mo Ti O O O Mo O Ti O O Mo O", "tags": "0101010001001100011110011111000000101000011100110011001110000000111100112121111221111222211111112111122221221222211122112221111212112112212211211111111111111111111111111111", "positions_angstrom": [[1.491, 1.993, 8.794], [2.332, 4.067, 10.339], [9.067, 2.102, 5.288], [4.787, 9.276, 11.628], [9.126, 8.83, 7.446], [8.116, -0.324, 16.635], [10.117, 4.784, 8.17], [3.852, 3.66, 6.457], [1.049, 8.034, 7.512], [4.863, 8.723, 10.123], [8.272, 7.332, 5.445], [5.706, 0.946, 8.015], [7.414, 2.155, 9.698], [0.314, 10.124, 9.005], [5.2, 6.271, 7.072], [8.322, 10.027, 5.25], [3.523, 3.583, 8.017], [0.728, 0.953, 9.795], [11.523, -0.453, 15.33], [0.401, 4.235, 12.246], [8.888, 8.907, 11.689], [2.605, 4.09, 5.545], [10.39, 8.672, 8.448], [1.771, 0.559, 10.989], [9.288, 6.255, 11.71], [8.458, 2.102, 10.946], [7.637, 9.894, 11.397], [9.662, 4.72, 11.326], [1.323, 4.971, 5.919], [8.034, 4.657, 5.642], [4.728, 7.453, 6.066], [4.507, 6.543, 8.519], [7.152, 0.854, 8.766], [3.943, 8.838, 6.362], [2.622, 7.5, 10.11], [4.949, 4.838, 6.367], [10.06, 4.702, 9.755], [9.481, 3.463, 7.466], [6.614, 1.457, 5.569], [8.233, 0.871, 7.547], [0.058, 4.29, 5.18], [7.365, 10.078, 9.776], [11.184, 1.041, 14.803], [3.871, 7.886, 9.161], [1.112, 4.947, 7.547], [1.286, 8.006, 5.9], [9.932, 1.679, 10.419], [3.774, 1.966, 10.066], [4.82, 10.1, 5.935], [6.773, 6.34, 7.333], [8.509, 3.598, 11.573], [10.077, 7.712, 9.694], [9.26, 3.594, 5.848], [5.319, 1.043, 6.425], [2.761, 2.936, 9.249], [4.283, 0.273, 11.912], [3.161, 1.312, 11.424], [9.29, 6.03, 7.53], [9.034, 8.709, 5.821], [0.013, 8.662, 5.172], [8.076, 6.075, 6.449], [2.578, 8.879, 5.511], [1.52, 6.485, 5.422], [8.101, 0.973, 5.924], [6.325, 9.26, 12.135], [2.415, 7.448, 11.726], [9.911, 7.711, 11.302], [0.882, 7.933, 11.983], [3.565, 8.89, 7.94], [4.25, 2.17, 6.029], [2.842, 2.471, 12.501], [7.958, 0.903, 11.942], [8.202, 4.483, 24.031], [11.286, 2.69, 20.107], [5.49, 4.72, 24.131], [5.779, 8.429, 20.559], [8.865, 7.656, 17.216], [4.243, 2.21, 17.819], [3.297, 1.496, 15.372], [5.607, 0.817, 24.17], [9.514, -0.632, 24.173], [7.42, -0.819, 20.668], [8.695, 3.336, 20.878], [10.646, 7.83, 20.287], [2.402, 4.055, 14.41], [8.272, 6.41, 23.345], [2.708, 2.676, 22.562], [6.569, 6.433, 24.564], [11.788, 2.6, 24.15], [9.232, 1.277, 19.112], [3.83, 5.732, 21.122], [2.423, 3.027, 18.839], [6.308, 6.504, 20.086], [2.468, 9.405, 18.453], [9.656, 0.442, 21.813], [9.957, 9.454, 19.304], [10.865, 8.19, 23.966], [4.134, 7.932, 19.084], [5.402, 4.634, 20.294], [9.575, 3.982, 18.431], [10.948, 0.683, 20.208], [9.331, 7.168, 24.738], [9.617, 5.293, 22.2], [10.48, 4.22, 23.725], [6.998, 1.067, 22.738], [4.854, 1.265, 19.642], [4.021, 1.227, 23.089], [6.201, 4.507, 22.316], [1.673, 9.366, 20.596], [3.636, 4.133, 23.568], [4.285, -0.891, 24.33], [9.79, 8.124, 22.256], [7.692, 2.989, 22.583], [5.11, -0.88, 15.652], [4.515, 8.283, 22.103], [3.615, 2.69, 20.64], [11.564, 5.88, 24.211], [5.48, 8.047, 23.8], [7.513, 6.404, 18.35], [8.132, -0.4, 18.749], [5.938, 2.767, 24.645], [6.798, -0.872, 24.291], [9.325, 2.407, 23.629], [4.428, -0.247, 17.991], [1.352, 6.34, 20.933], [10.427, 4.593, 20.407], [6.206, 2.677, 20.483], [10.692, 0.912, 23.507], [7.528, 8.131, 14.73], [1.513, -0.538, 24.118], [9.288, 6.395, 19.632], [7.801, 2.716, 19.106], [8.134, -0.773, 22.665], [2.786, 6.187, 19.341], [11.6, 6.583, 14.996], [4.184, 6.46, 24.026], [2.994, -0.669, 22.597], [1.474, 7.633, 18.677], [2.6, 5.938, 22.819], [7.105, 7.881, 22.397], [1.66, 0.968, 22.024], [1.318, 4.166, 22.132], [2.142, 7.906, 22.934], [4.538, -0.272, 20.75], [2.182, 4.195, 12.144], [1.304, -0.522, 16.905], [10.341, 3.648, 15.316], [3.635, 8.377, 12.397], [6.892, 4.516, 18.762], [2.236, 0.87, 19.082], [3.309, 8.243, 16.658], [3.993, 4.571, 18.873], [5.996, 1.706, 15.688], [2.266, 9.461, 14.46], [2.648, 5.983, 12.342], [8.238, 5.354, 16.474], [3.971, 6.75, 14.591], [2.559, 5.746, 15.209], [10.229, 9.126, 14.89], [3.749, 8.589, 14.934], [8.69, 8.714, 15.802], [1.508, 2.574, 15.306], [2.761, 5.595, 16.909], [8.071, 2.602, 16.856], [5.879, 6.774, 17.074], [9.189, 3.91, 16.67], [1.592, 2.726, 17.017], [5.125, 8.295, 17.428], [6.696, 8.572, 18.552], [1.42, 4.776, 18.992], [4.642, 1.035, 16.395], [6.668, 1.04, 18.666]]}, "run_times": ["melt and quench of 2 cells with the learned potential PET-MAD, 64 runs (172 atoms): 2,129 to 6,232 s each on 4 vCPUs (AMD EPYC, Intel Xeon).", "r²SCAN relaxation, 128 runs (172 atoms): 163 to 1,168 s each on 16 vCPUs (AMD EPYC, Intel Xeon).", "HSE06 single point, 4 runs (172 atoms): 788 to 1,011 s each on 16 vCPUs (AMD EPYC)."]}